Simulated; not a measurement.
{"formula": "RbTlBr2", "space_group": "P4/mmm", "property": "spin–orbit splittings at the band edges", "method": {"name": "r²SCAN with spin–orbit coupling", "program": "dft", "known_error": "In our tests on 11 semiconductors with no atom heavier than tellurium, r²SCAN's split-off energies were typically 5% under the measured ones (in Carrier and Wei, arXiv:cond-mat/0403409), while its gaps are usually too narrow, and its spin splittings have had only one test against measurement (Sakano et al., arXiv:1205.3005)."}, "notes": ["The bands, and so the gap, were made self-consistent with spin–orbit coupling, with no atom moved.", "The crystal has an inversion, which with time reversal keeps every level twofold, so no band's spins are split.", "The remaining notes are on the crystal's structure and ground state.", "Without spin–orbit coupling, the gap in r²SCAN+rVV10 of a halide of Tl or Pb is typically about 10% too narrow.", "With spin–orbit coupling a gap in r²SCAN+rVV10 is usually too narrow, so it needn't be nearer the real one than the gap without."], "values": {"r²SCAN_gap_without_the_coupling_eV": 2.43, "r²SCAN_gap_with_the_coupling_eV": 2.05, "valence_top_at": "M", "conduction_bottom_at": "Z", "valence_spin_splitting_meV": 0, "valence_spin_splitting_coefficient_α_eV_Å": 0, "conduction_spin_splitting_meV": 0, "conduction_spin_splitting_coefficient_α_eV_Å": 0}, "structure": {"cell": {"a": 5.658, "c": 4.007}, "sites": [["Rb", "1a", 0, 0, 0], ["Tl", "1c", 0.5, 0.5, 0], ["Br", "2e", 0, 0.5, 0.5]], "relaxed_in": "r²SCAN+rVV10", "starting_structure": "a calculated one from the Alexandria database"}, "ground_state": {"method": "r²SCAN+rVV10", "program": "dft", "energy_above_hull_meV_per_atom": 1, "magnetic_order": "none"}, "notes_on_the_results": {"notes": ["Without the coupling, neither edge is a threefold level that lies clear of the other bands, so no split-off energy is given."]}, "run_times": {"this_property": ["r²SCAN single point, 2 runs (4 atoms): 3 s (72 k-points) and 3 s (300 k-points) on 4 vCPUs.", "r²SCAN single point with band energies, 2 runs (4 atoms, 72 k-points): 4 s (bands at 6 k-points) and 5 s (bands at 55 k-points) on 4 vCPUs.", "r²SCAN+SOC single point with band energies (4 atoms, 72 k-points, with a search for the band edges over many further k-points): 5 s on 16 vCPUs (Intel Xeon).", "Together these used 2.3 vCPU-minutes."]}}